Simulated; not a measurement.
{"material": "amorphous Hf₀.₈Al₀.₂O₁.₃₈N₀.₃₅ on 4H-SiC", "family": "amorphous insulators on GaN and silicon carbide", "design": {"channel": "4H-SiC", "host": "Hf", "guest": "Al", "share": 0.2, "nitrogen": 0.2}, "what": "one periodic stack of amorphous Hf₀.₈Al₀.₂O₁.₃₈N₀.₃₅ and 4H-SiC(0001), with two interfaces", "formula": "Al7Hf29C120H24N15O58Si120", "method": "Quenched from the melt with the learned potential PET-MAD, and partly relaxed in r²SCAN with the channel's inner planes held. The barriers use this stack's line-up, HSE06 edges for the channel, and dielectric-dependent PBE0 edges for the vibrating glass. The channel is two mirrored halves, whose backs are capped with hydrogen and face each other across a gap.", "check_against_measurements": {"summary": "Barriers for holes were compared with 18 photoemission values from three groups, mostly of simple oxides on GaN. A change of insulator within one group's values was 0.63 eV off, against 1.03 eV for predicting no change, but among the metal oxides alone it was hardly better than predicting no change. Barriers for electrons failed the same check (1.6 eV off, no better than no change), and oxynitrides, the interface's own dipole and the other properties are unchecked.", "properties": {"barrier for holes": {"bar": "missed, with an error in a change of 0.63 eV, where 0.5 was allowed and predicting no change gives 1.03", "least_change_taken_as_resolved": "0.65 eV"}}, "failed": {"barrier for electrons": "an error in a change of 1.63 eV, against a bar of 0.50 and 1.60 for predicting no change"}}, "known_limit": "Against 12 measured cases on GaN and SiC, ten of this method's conduction edges were within about 0.8 eV, as often high as low. MgO's was about 3 eV too low, and that of an oxide of Al and Ti 1.5 eV too high. So a change in the barrier for electrons between insulators was no better than predicting none.", "caveats": ["By our own rule, a cell is partly crystallised if its cations' strongest Bragg peak is over half a perfect crystal's. Glassy ones have 0.15 to 0.4 of it, and some lie between.", "The hybrid's gaps of these glasses can miss those of real films by about 2 eV either way. Silica's is 9.9 eV against a measured 8.9 (Afanas'ev and Stesmans, 2000), and MgO's barriers on GaN are 2.3 eV for holes and 0.1 for electrons, against a measured 1.2 and 2.8 (Supardan and colleagues, 2019)."], "against_photoemission": "This very pair wasn't compared. In the check's HfO₂ on 4H-SiC, the insulator's conduction edge over the channel's valence edge is 0.23 eV above one group's measured value, and the barrier for holes is 0.57 eV above one group's measured value. Nitrogen moves the valence edge, and this design may miss by another amount.", "quench_ps": 13.8, "partly_crystallised": false, "strongest_bragg_peak_of_the_cations": 0.26, "barriers_ev": {"electrons": 0.937, "holes": 0.798}, "r2scan_gap_at_one_k_point_ev": 2.242, "largest_force_left_ev_angstrom": 0.358, "structure_from_learned_potential": {"lattice_angstrom": [[9.228, 5.328, 0.0], [-9.228, 5.328, 0.0], [0.0, 0.0, 43.888]], "sites_fractional": [["Si", 0.9986, 0.5013, 0.6251], ["Si", 0.1647, 0.8337, 0.6243], ["Si", 0.9981, 0.9991, 0.6245], ["Si", 0.1632, 0.3338, 0.6259], ["Si", 0.3324, 0.6663, 0.625], ["Si", 0.3307, 0.1645, 0.6246], ["Si", 0.4991, 0.5014, 0.6247], ["Si", 0.6647, 0.8328, 0.6232], ["Si", 0.4974, 0.9995, 0.6244], ["Si", 0.6645, 0.3326, 0.6246], ["Si", 0.8324, 0.6672, 0.6243], ["Si", 0.8326, 0.1672, 0.6242], ["C", 0.1656, 0.6671, 0.6108], ["C", 0.3316, 0.9995, 0.6104], ["C", 0.1656, 0.1672, 0.6108], ["C", 0.3322, 0.4994, 0.6106], ["C", 0.4981, 0.8337, 0.6102], ["C", 0.4971, 0.333, 0.6107], ["C", 0.6657, 0.666, 0.6102], ["C", 0.832, 0.0002, 0.61], ["C", 0.6647, 0.1658, 0.6104], ["C", 0.8319, 0.5002, 0.6106], ["C", 0.9984, 0.8326, 0.6101], ["C", 0.9982, 0.3347, 0.6106], ["Si", 0.1664, 0.6665, 0.5673], ["Si", 0.333, 0.9999, 0.567], ["Si", 0.1668, 0.1671, 0.5674], ["Si", 0.333, 0.4996, 0.5674], ["Si", 0.4994, 0.8334, 0.567], ["Si", 0.4991, 0.3333, 0.5673], ["Si", 0.6664, 0.6663, 0.5669], ["Si", 0.8333, 0.0003, 0.567], ["Si", 0.6663, 0.1664, 0.5671], ["Si", 0.8332, 0.5, 0.5672], ["Si", 0.9997, 0.8331, 0.567], ["Si", 0.9998, 0.3338, 0.5673], ["C", 0.1667, 0.5, 0.5528], ["C", 0.3333, 0.8333, 0.5528], ["C", 0.1667, 1.0, 0.5528], ["C", 0.3333, 0.3333, 0.5528], ["C", 0.5, 0.6667, 0.5528], ["C", 0.5, 0.1667, 0.5528], ["C", 0.6667, 0.5, 0.5528], ["C", 0.8333, 0.8333, 0.5528], ["C", 0.6667, 1.0, 0.5528], ["C", 0.8333, 0.3333, 0.5528], ["C", 0.0, 0.6667, 0.5528], ["C", 0.0, 0.1667, 0.5528], ["Si", 0.1667, 0.5, 0.5097], ["Si", 0.3333, 0.8333, 0.5097], ["Si", 0.1667, 1.0, 0.5097], ["Si", 0.3333, 0.3333, 0.5097], ["Si", 0.5, 0.6667, 0.5097], ["Si", 0.5, 0.1667, 0.5097], ["Si", 0.6667, 0.5, 0.5097], ["Si", 0.8333, 0.8333, 0.5097], ["Si", 0.6667, 1.0, 0.5097], ["Si", 0.8333, 0.3333, 0.5097], ["Si", 0.0, 0.6667, 0.5097], ["Si", 0.0, 0.1667, 0.5097], ["C", 0.1667, 0.6667, 0.4953], ["C", 0.3333, 0.0, 0.4953], ["C", 0.1667, 0.1667, 0.4953], ["C", 0.3333, 0.5, 0.4953], ["C", 0.5, 0.8333, 0.4953], ["C", 0.5, 0.3333, 0.4953], ["C", 0.6667, 0.6667, 0.4953], ["C", 0.8333, 0.0, 0.4953], ["C", 0.6667, 0.1667, 0.4953], ["C", 0.8333, 0.5, 0.4953], ["C", 0.0, 0.8333, 0.4953], ["C", 0.0, 0.3333, 0.4953], ["Si", 0.1667, 0.6667, 0.4523], ["Si", 0.3333, 0.0, 0.4523], ["Si", 0.1667, 0.1667, 0.4523], ["Si", 0.3333, 0.5, 0.4523], ["Si", 0.5, 0.8333, 0.4523], ["Si", 0.5, 0.3333, 0.4523], ["Si", 0.6667, 0.6667, 0.4523], ["Si", 0.8333, 0.0, 0.4523], ["Si", 0.6667, 0.1667, 0.4523], ["Si", 0.8333, 0.5, 0.4523], ["Si", 0.0, 0.8333, 0.4523], ["Si", 0.0, 0.3333, 0.4523], ["C", 1.0, 0.5, 0.4381], ["C", 0.1667, 0.8333, 0.4381], ["C", 0.0, 0.0, 0.4381], ["C", 0.1667, 0.3333, 0.4381], ["C", 0.3333, 0.6667, 0.4381], ["C", 0.3333, 0.1667, 0.4381], ["C", 0.5, 0.5, 0.4381], ["C", 0.6667, 0.8333, 0.4381], ["C", 0.5, 1.0, 0.4381], ["C", 0.6667, 0.3333, 0.4381], ["C", 0.8333, 0.6667, 0.4381], ["C", 0.8333, 0.1667, 0.4381], ["Si", 1.0, 0.5, 0.3949], ["Si", 0.1667, 0.8333, 0.3949], ["Si", 0.0, 0.0, 0.3949], ["Si", 0.1667, 0.3333, 0.3949], ["Si", 0.3333, 0.6667, 0.3949], ["Si", 0.3333, 0.1667, 0.3949], ["Si", 0.5, 0.5, 0.3949], ["Si", 0.6667, 0.8333, 0.3949], ["Si", 0.5, 1.0, 0.3949], ["Si", 0.6667, 0.3333, 0.3949], ["Si", 0.8333, 0.6667, 0.3949], ["Si", 0.8333, 0.1667, 0.3949], ["C", 0.1667, 0.6667, 0.3806], ["C", 0.3333, 0.0, 0.3806], ["C", 0.1667, 0.1667, 0.3806], ["C", 0.3333, 0.5, 0.3806], ["C", 0.5, 0.8333, 0.3806], ["C", 0.5, 0.3333, 0.3806], ["C", 0.6667, 0.6667, 0.3806], ["C", 0.8333, 0.0, 0.3806], ["C", 0.6667, 0.1667, 0.3806], ["C", 0.8333, 0.5, 0.3806], ["C", 0.0, 0.8333, 0.3806], ["C", 0.0, 0.3333, 0.3806], ["H", 0.1667, 0.6667, 0.3562], ["H", 0.3333, 0.0, 0.3562], ["H", 0.1667, 0.1667, 0.3562], ["H", 0.3333, 0.5, 0.3562], ["H", 0.5, 0.8333, 0.3562], ["H", 0.5, 0.3333, 0.3562], ["H", 0.6667, 0.6667, 0.3562], ["H", 0.8333, 0.0, 0.3562], ["H", 0.6667, 0.1667, 0.3562], ["H", 0.8333, 0.5, 0.3562], ["H", 0.0, 0.8333, 0.3562], ["H", 0.0, 0.3333, 0.3562], ["Si", 0.0039, 0.507, 0.9997], ["Si", 0.1705, 0.8374, 0.9998], ["Si", 0.0043, 0.0016, 0.9983], ["Si", 0.1747, 0.3372, 0.9984], ["Si", 0.3319, 0.6693, 0.9982], ["Si", 0.3335, 0.166, 0.0007], ["Si", 0.4997, 0.5026, 0.9985], ["Si", 0.6682, 0.8357, 0.0072], ["Si", 0.5034, 0.0067, 0.9995], ["Si", 0.6702, 0.3394, 0.9982], ["Si", 0.837, 0.669, 0.9981], ["Si", 0.835, 0.1736, 0.9993], ["C", 0.1697, 0.6719, 0.0143], ["C", 0.3357, 0.0017, 0.0148], ["C", 0.1678, 0.168, 0.0139], ["C", 0.337, 0.5055, 0.0134], ["C", 0.5009, 0.8364, 0.0132], ["C", 0.5002, 0.3363, 0.0133], ["C", 0.6683, 0.6676, 0.0133], ["C", 0.8366, 0.0037, 0.0126], ["C", 0.669, 0.1714, 0.014], ["C", 0.8355, 0.5039, 0.0138], ["C", 0.0017, 0.8351, 0.0134], ["C", 0.0052, 0.3376, 0.0134], ["Si", 0.1668, 0.6673, 0.0572], ["Si", 0.3336, 0.0005, 0.0576], ["Si", 0.1671, 0.1669, 0.0571], ["Si", 0.3334, 0.5005, 0.0568], ["Si", 0.4993, 0.8337, 0.0577], ["Si", 0.4997, 0.3336, 0.0569], ["Si", 0.6667, 0.6658, 0.0577], ["Si", 0.8347, 0.0014, 0.0576], ["Si", 0.6672, 0.1684, 0.057], ["Si", 0.8339, 0.5006, 0.0569], ["Si", 0.0007, 0.8333, 0.0569], ["Si", 0.0011, 0.3345, 0.0567], ["C", 0.1667, 0.5, 0.0716], ["C", 0.3333, 0.8333, 0.0716], ["C", 0.1667, 1.0, 0.0716], ["C", 0.3333, 0.3333, 0.0716], ["C", 0.5, 0.6667, 0.0716], ["C", 0.5, 0.1667, 0.0716], ["C", 0.6667, 0.5, 0.0716], ["C", 0.8333, 0.8333, 0.0716], ["C", 0.6667, 1.0, 0.0716], ["C", 0.8333, 0.3333, 0.0716], ["C", 0.0, 0.6667, 0.0716], ["C", 0.0, 0.1667, 0.0716], ["Si", 0.1667, 0.5, 0.1147], ["Si", 0.3333, 0.8333, 0.1147], ["Si", 0.1667, 1.0, 0.1147], ["Si", 0.3333, 0.3333, 0.1147], ["Si", 0.5, 0.6667, 0.1147], ["Si", 0.5, 0.1667, 0.1147], ["Si", 0.6667, 0.5, 0.1147], ["Si", 0.8333, 0.8333, 0.1147], ["Si", 0.6667, 1.0, 0.1147], ["Si", 0.8333, 0.3333, 0.1147], ["Si", 0.0, 0.6667, 0.1147], ["Si", 0.0, 0.1667, 0.1147], ["C", 0.1667, 0.6667, 0.1291], ["C", 0.3333, 0.0, 0.1291], ["C", 0.1667, 0.1667, 0.1291], ["C", 0.3333, 0.5, 0.1291], ["C", 0.5, 0.8333, 0.1291], ["C", 0.5, 0.3333, 0.1291], ["C", 0.6667, 0.6667, 0.1291], ["C", 0.8333, 0.0, 0.1291], ["C", 0.6667, 0.1667, 0.1291], ["C", 0.8333, 0.5, 0.1291], ["C", 0.0, 0.8333, 0.1291], ["C", 0.0, 0.3333, 0.1291], ["Si", 0.1667, 0.6667, 0.1721], ["Si", 0.3333, 0.0, 0.1721], ["Si", 0.1667, 0.1667, 0.1721], ["Si", 0.3333, 0.5, 0.1721], ["Si", 0.5, 0.8333, 0.1721], ["Si", 0.5, 0.3333, 0.1721], ["Si", 0.6667, 0.6667, 0.1721], ["Si", 0.8333, 0.0, 0.1721], ["Si", 0.6667, 0.1667, 0.1721], ["Si", 0.8333, 0.5, 0.1721], ["Si", 0.0, 0.8333, 0.1721], ["Si", 0.0, 0.3333, 0.1721], ["C", 1.0, 0.5, 0.1863], ["C", 0.1667, 0.8333, 0.1863], ["C", 0.0, 0.0, 0.1863], ["C", 0.1667, 0.3333, 0.1863], ["C", 0.3333, 0.6667, 0.1863], ["C", 0.3333, 0.1667, 0.1863], ["C", 0.5, 0.5, 0.1863], ["C", 0.6667, 0.8333, 0.1863], ["C", 0.5, 1.0, 0.1863], ["C", 0.6667, 0.3333, 0.1863], ["C", 0.8333, 0.6667, 0.1863], ["C", 0.8333, 0.1667, 0.1863], ["Si", 1.0, 0.5, 0.2295], ["Si", 0.1667, 0.8333, 0.2295], ["Si", 0.0, 0.0, 0.2295], ["Si", 0.1667, 0.3333, 0.2295], ["Si", 0.3333, 0.6667, 0.2295], ["Si", 0.3333, 0.1667, 0.2295], ["Si", 0.5, 0.5, 0.2295], ["Si", 0.6667, 0.8333, 0.2295], ["Si", 0.5, 1.0, 0.2295], ["Si", 0.6667, 0.3333, 0.2295], ["Si", 0.8333, 0.6667, 0.2295], ["Si", 0.8333, 0.1667, 0.2295], ["C", 0.1667, 0.6667, 0.2438], ["C", 0.3333, 0.0, 0.2438], ["C", 0.1667, 0.1667, 0.2438], ["C", 0.3333, 0.5, 0.2438], ["C", 0.5, 0.8333, 0.2438], ["C", 0.5, 0.3333, 0.2438], ["C", 0.6667, 0.6667, 0.2438], ["C", 0.8333, 0.0, 0.2438], ["C", 0.6667, 0.1667, 0.2438], ["C", 0.8333, 0.5, 0.2438], ["C", 0.0, 0.8333, 0.2438], ["C", 0.0, 0.3333, 0.2438], ["H", 0.1667, 0.6667, 0.2682], ["H", 0.3333, 0.0, 0.2682], ["H", 0.1667, 0.1667, 0.2682], ["H", 0.3333, 0.5, 0.2682], ["H", 0.5, 0.8333, 0.2682], ["H", 0.5, 0.3333, 0.2682], ["H", 0.6667, 0.6667, 0.2682], ["H", 0.8333, 0.0, 0.2682], ["H", 0.6667, 0.1667, 0.2682], ["H", 0.8333, 0.5, 0.2682], ["H", 0.0, 0.8333, 0.2682], ["H", 0.0, 0.3333, 0.2682], ["Hf", 0.8155, 0.2405, 0.8075], ["O", 0.8361, 0.674, 0.6626], ["O", 0.6948, 0.6279, 0.8361], ["Hf", 0.7191, 0.3132, 0.868], ["O", 0.8973, 0.8941, 0.8675], ["Hf", 0.6953, 0.7064, 0.6957], ["O", 0.5027, 0.5084, 0.9604], ["O", 0.1771, 0.8511, 0.9613], ["N", 0.634, 0.1284, 0.8367], ["Hf", 0.1223, 0.1507, 0.6918], ["O", 0.8228, 0.6654, 0.9613], ["O", 0.0505, 0.7885, 0.8301], ["O", 0.8816, 0.7435, 0.7205], ["O", 0.9081, 0.2962, 0.8568], ["O", 0.9947, 0.1859, 0.7162], ["N", 0.1334, 0.2184, 0.856], ["O", 0.7446, 0.8167, 0.7777], ["O", 0.1432, 0.1006, 0.7864], ["O", 0.3819, 0.8805, 0.834], ["O", 0.0511, 0.833, 0.7723], ["O", 0.6529, 0.4902, 0.7174], ["Hf", 0.3308, 0.9812, 0.6958], ["O", 0.6539, 0.3305, 0.6614], ["O", 0.3269, 0.6828, 0.9616], ["Hf", 0.5691, 0.8102, 0.7483], ["N", 0.1904, 0.3426, 0.9593], ["O", 0.5232, 0.3119, 0.8496], ["O", 0.9935, 0.5082, 0.663], ["O", 0.4606, 0.3257, 0.9163], ["O", 0.8285, 0.1661, 0.6619], ["Hf", 0.5119, 0.336, 0.6906], ["Hf", 0.5164, 0.1787, 0.9376], ["Hf", 0.0877, 0.8982, 0.8716], ["N", 0.8095, 0.4326, 0.8258], ["Hf", 0.1932, 0.4916, 0.7642], ["O", 0.324, 0.1453, 0.9623], ["Hf", 0.6668, 0.0021, 0.6905], ["O", 0.6578, 0.0093, 0.7795], ["O", 0.12, 0.5172, 0.909], ["Al", 0.7021, 0.7454, 0.8651], ["N", 0.1557, 0.4877, 0.7198], ["Al", 0.87, 0.7649, 0.7617], ["N", 0.0326, 0.3594, 0.7954], ["Al", 0.3526, 0.3985, 0.9354], ["O", 0.3349, 0.6609, 0.6619], ["O", 0.2814, 0.3643, 0.7712], ["Al", 0.7181, 0.919, 0.8074], ["O", 0.7401, 0.1839, 0.7158], ["Hf", 0.3159, 0.199, 0.7547], ["N", 0.3413, 0.0076, 0.7787], ["Hf", 0.2136, 0.7152, 0.9277], ["O", 0.4995, 0.0139, 0.9627], ["Hf", 0.1472, 0.2659, 0.8103], ["O", 0.8762, 0.0788, 0.8202], ["N", 0.1543, 0.3353, 0.6649], ["O", 0.5697, 0.1422, 0.8955], ["O", 0.4915, 0.9955, 0.6627], ["Al", 0.7656, 0.4588, 0.744], ["Hf", 0.2501, 0.8086, 0.7593], ["Hf", 0.1487, 0.419, 0.8718], ["Hf", 0.4406, 0.1016, 0.8209], ["O", 0.843, 0.1835, 0.9624], ["O", 0.3328, 0.1546, 0.6631], ["Al", 0.1602, 0.9981, 0.9434], ["Hf", 0.6472, 0.4652, 0.8117], ["O", 0.6632, 0.8306, 0.6606], ["O", 0.3254, 0.3249, 0.7112], ["O", 0.0034, 0.2389, 0.9035], ["O", 0.719, 0.984, 0.8895], ["O", 0.7391, 0.3083, 0.7682], ["Hf", 0.9591, 0.3367, 0.698], ["O", 0.4986, 0.6337, 0.7192], ["N", 0.6637, 0.346, 0.9598], ["O", 0.0933, 0.6183, 0.7766], ["O", 0.6615, 0.6545, 0.8998], ["N", 0.5943, 0.8115, 0.84], ["O", 0.0167, 0.9997, 0.9614], ["O", 0.1631, 0.8359, 0.6622], ["Hf", 0.5371, 0.9518, 0.8716], ["O", 0.3749, 0.8214, 0.8994], ["Hf", 0.0157, 0.3427, 0.9414], ["O", 0.1805, 0.7891, 0.7165], ["Hf", 0.9067, 0.0988, 0.8693], ["O", 0.5077, 0.5089, 0.6633], ["N", 0.3717, 0.7022, 0.7769], ["Hf", 0.9929, 0.6727, 0.6925], ["O", 0.4805, 0.2833, 0.7886], ["O", 0.1666, 0.5965, 0.8459], ["N", 0.2539, 0.0546, 0.8425], ["O", 0.0, 0.9991, 0.6614], ["Al", 0.1465, 0.9498, 0.8036], ["Hf", 0.0177, 0.5911, 0.8188], ["O", 0.3094, 0.417, 0.8964], ["Hf", 0.3811, 0.6936, 0.8242], ["N", 0.4683, 0.1794, 0.722], ["Hf", 0.3248, 0.2415, 0.8752], ["O", 0.0857, 0.7793, 0.9049], ["O", 0.1927, 0.0426, 0.719], ["N", 0.7289, 0.8896, 0.7166], ["O", 0.3028, 0.4711, 0.8313], ["N", 0.4745, 0.9196, 0.7244], ["O", 0.0167, 0.5179, 0.9625], ["Hf", 0.6894, 0.5313, 0.9292], ["O", 0.7806, 0.459, 0.9], ["Hf", 0.5803, 0.1168, 0.7493], ["Hf", 0.3134, 0.509, 0.6921], ["O", 0.2055, 0.067, 0.905], ["O", 0.7746, 0.5772, 0.7734], ["O", 0.9035, 0.4885, 0.718]]}, "structure_after_r2scan": {"lattice_angstrom": [[9.228, 5.328, 0.0], [-9.228, 5.328, 0.0], [0.0, 0.0, 43.888]], "sites_fractional": [["Si", 0.998, 0.4989, 0.6252], ["Si", 0.164, 0.8311, 0.6246], ["Si", 0.9976, 0.9971, 0.6244], ["Si", 0.1624, 0.3316, 0.6264], ["Si", 0.3324, 0.6642, 0.6255], ["Si", 0.3301, 0.162, 0.6248], ["Si", 0.4987, 0.4988, 0.6249], ["Si", 0.6648, 0.8304, 0.6232], ["Si", 0.497, 0.9971, 0.6246], ["Si", 0.6639, 0.3302, 0.6247], ["Si", 0.8324, 0.6653, 0.6244], ["Si", 0.8318, 0.1648, 0.6243], ["C", 0.1655, 0.6651, 0.611], ["C", 0.3311, 0.9972, 0.6105], ["C", 0.1653, 0.1656, 0.6109], ["C", 0.3317, 0.4975, 0.6109], ["C", 0.498, 0.8317, 0.6104], ["C", 0.4968, 0.331, 0.6108], ["C", 0.6656, 0.6639, 0.6103], ["C", 0.8318, 0.9983, 0.61], ["C", 0.6643, 0.1639, 0.6105], ["C", 0.8314, 0.4982, 0.6107], ["C", 0.9983, 0.831, 0.6101], ["C", 0.9976, 0.3326, 0.6107], ["Si", 0.1664, 0.6662, 0.5675], ["Si", 0.3329, 0.9994, 0.5672], ["Si", 0.1667, 0.1669, 0.5675], ["Si", 0.3329, 0.4992, 0.5676], ["Si", 0.4994, 0.833, 0.5672], ["Si", 0.4989, 0.3329, 0.5674], ["Si", 0.6664, 0.6658, 0.5671], ["Si", 0.8332, 0.9999, 0.567], ["Si", 0.6661, 0.166, 0.5673], ["Si", 0.8331, 0.4997, 0.5674], ["Si", 0.9997, 0.8327, 0.5671], ["Si", 0.9997, 0.3334, 0.5675], ["C", 0.1667, 0.5, 0.5528], ["C", 0.3333, 0.8333, 0.5528], ["C", 0.1667, 1.0, 0.5528], ["C", 0.3333, 0.3333, 0.5528], ["C", 0.5, 0.6667, 0.5528], ["C", 0.5, 0.1667, 0.5528], ["C", 0.6667, 0.5, 0.5528], ["C", 0.8333, 0.8333, 0.5528], ["C", 0.6667, 1.0, 0.5528], ["C", 0.8333, 0.3333, 0.5528], ["C", 0.0, 0.6667, 0.5528], ["C", 0.0, 0.1667, 0.5528], ["Si", 0.1667, 0.5, 0.5097], ["Si", 0.3333, 0.8333, 0.5097], ["Si", 0.1667, 1.0, 0.5097], ["Si", 0.3333, 0.3333, 0.5097], ["Si", 0.5, 0.6667, 0.5097], ["Si", 0.5, 0.1667, 0.5097], ["Si", 0.6667, 0.5, 0.5097], ["Si", 0.8333, 0.8333, 0.5097], ["Si", 0.6667, 1.0, 0.5097], ["Si", 0.8333, 0.3333, 0.5097], ["Si", 0.0, 0.6667, 0.5097], ["Si", 0.0, 0.1667, 0.5097], ["C", 0.1667, 0.6667, 0.4953], ["C", 0.3333, 0.0, 0.4953], ["C", 0.1667, 0.1667, 0.4953], ["C", 0.3333, 0.5, 0.4953], ["C", 0.5, 0.8333, 0.4953], ["C", 0.5, 0.3333, 0.4953], ["C", 0.6667, 0.6667, 0.4953], ["C", 0.8333, 0.0, 0.4953], ["C", 0.6667, 0.1667, 0.4953], ["C", 0.8333, 0.5, 0.4953], ["C", 0.0, 0.8333, 0.4953], ["C", 0.0, 0.3333, 0.4953], ["Si", 0.1667, 0.6667, 0.4523], ["Si", 0.3333, 0.0, 0.4523], ["Si", 0.1667, 0.1667, 0.4523], ["Si", 0.3333, 0.5, 0.4523], ["Si", 0.5, 0.8333, 0.4523], ["Si", 0.5, 0.3333, 0.4523], ["Si", 0.6667, 0.6667, 0.4523], ["Si", 0.8333, 0.0, 0.4523], ["Si", 0.6667, 0.1667, 0.4523], ["Si", 0.8333, 0.5, 0.4523], ["Si", 0.0, 0.8333, 0.4523], ["Si", 0.0, 0.3333, 0.4523], ["C", 1.0, 0.5, 0.4381], ["C", 0.1667, 0.8333, 0.4381], ["C", 0.0, 0.0, 0.4381], ["C", 0.1667, 0.3333, 0.4381], ["C", 0.3333, 0.6667, 0.4381], ["C", 0.3333, 0.1667, 0.4381], ["C", 0.5, 0.5, 0.4381], ["C", 0.6667, 0.8333, 0.4381], ["C", 0.5, 1.0, 0.4381], ["C", 0.6667, 0.3333, 0.4381], ["C", 0.8333, 0.6667, 0.4381], ["C", 0.8333, 0.1667, 0.4381], ["Si", 1.0, 0.5, 0.3949], ["Si", 0.1667, 0.8333, 0.3949], ["Si", 0.0, 0.0, 0.3949], ["Si", 0.1667, 0.3333, 0.3949], ["Si", 0.3333, 0.6667, 0.3949], ["Si", 0.3333, 0.1667, 0.3949], ["Si", 0.5, 0.5, 0.3949], ["Si", 0.6667, 0.8333, 0.3949], ["Si", 0.5, 1.0, 0.3949], ["Si", 0.6667, 0.3333, 0.3949], ["Si", 0.8333, 0.6667, 0.3949], ["Si", 0.8333, 0.1667, 0.3949], ["C", 0.1667, 0.6667, 0.3806], ["C", 0.3333, 0.0, 0.3806], ["C", 0.1667, 0.1667, 0.3806], ["C", 0.3333, 0.5, 0.3806], ["C", 0.5, 0.8333, 0.3806], ["C", 0.5, 0.3333, 0.3806], ["C", 0.6667, 0.6667, 0.3806], ["C", 0.8333, 0.0, 0.3806], ["C", 0.6667, 0.1667, 0.3806], ["C", 0.8333, 0.5, 0.3806], ["C", 0.0, 0.8333, 0.3806], ["C", 0.0, 0.3333, 0.3806], ["H", 0.1667, 0.6667, 0.3562], ["H", 0.3333, 0.0, 0.3562], ["H", 0.1667, 0.1667, 0.3562], ["H", 0.3333, 0.5, 0.3562], ["H", 0.5, 0.8333, 0.3562], ["H", 0.5, 0.3333, 0.3562], ["H", 0.6667, 0.6667, 0.3562], ["H", 0.8333, 0.0, 0.3562], ["H", 0.6667, 0.1667, 0.3562], ["H", 0.8333, 0.5, 0.3562], ["H", 0.0, 0.8333, 0.3562], ["H", 0.0, 0.3333, 0.3562], ["Si", 0.003, 0.5058, 0.9999], ["Si", 0.1701, 0.8355, 0.0007], ["Si", 0.0042, 0.9993, 0.9981], ["Si", 0.1739, 0.3357, 0.9985], ["Si", 0.3314, 0.6683, 0.9985], ["Si", 0.3319, 0.1633, 0.0004], ["Si", 0.4985, 0.5012, 0.9987], ["Si", 0.6677, 0.8346, 0.0067], ["Si", 0.5024, 0.0049, 0.9997], ["Si", 0.6683, 0.3364, 0.9982], ["Si", 0.8355, 0.6669, 0.9983], ["Si", 0.8345, 0.1719, 0.9993], ["C", 0.1689, 0.6699, 0.0147], ["C", 0.3355, 0.0006, 0.0152], ["C", 0.1672, 0.1664, 0.0139], ["C", 0.3361, 0.5043, 0.0136], ["C", 0.5005, 0.8352, 0.0134], ["C", 0.4989, 0.3345, 0.0133], ["C", 0.6674, 0.6666, 0.0134], ["C", 0.8366, 0.0023, 0.0126], ["C", 0.6686, 0.1695, 0.0142], ["C", 0.8343, 0.5018, 0.0138], ["C", 0.0006, 0.8331, 0.0137], ["C", 0.0045, 0.3366, 0.0135], ["Si", 0.1667, 0.6668, 0.0573], ["Si", 0.3338, 0.0004, 0.0576], ["Si", 0.1669, 0.1666, 0.0569], ["Si", 0.3333, 0.5003, 0.0567], ["Si", 0.4993, 0.8334, 0.0576], ["Si", 0.4991, 0.3331, 0.0566], ["Si", 0.6665, 0.6658, 0.0576], ["Si", 0.8346, 0.0009, 0.0574], ["Si", 0.667, 0.168, 0.0569], ["Si", 0.8337, 0.5001, 0.0567], ["Si", 0.0003, 0.8328, 0.0568], ["Si", 0.001, 0.3344, 0.0567], ["C", 0.1667, 0.5, 0.0716], ["C", 0.3333, 0.8333, 0.0716], ["C", 0.1667, 1.0, 0.0716], ["C", 0.3333, 0.3333, 0.0716], ["C", 0.5, 0.6667, 0.0716], ["C", 0.5, 0.1667, 0.0716], ["C", 0.6667, 0.5, 0.0716], ["C", 0.8333, 0.8333, 0.0716], ["C", 0.6667, 1.0, 0.0716], ["C", 0.8333, 0.3333, 0.0716], ["C", 0.0, 0.6667, 0.0716], ["C", 0.0, 0.1667, 0.0716], ["Si", 0.1667, 0.5, 0.1147], ["Si", 0.3333, 0.8333, 0.1147], ["Si", 0.1667, 1.0, 0.1147], ["Si", 0.3333, 0.3333, 0.1147], ["Si", 0.5, 0.6667, 0.1147], ["Si", 0.5, 0.1667, 0.1147], ["Si", 0.6667, 0.5, 0.1147], ["Si", 0.8333, 0.8333, 0.1147], ["Si", 0.6667, 1.0, 0.1147], ["Si", 0.8333, 0.3333, 0.1147], ["Si", 0.0, 0.6667, 0.1147], ["Si", 0.0, 0.1667, 0.1147], ["C", 0.1667, 0.6667, 0.1291], ["C", 0.3333, 0.0, 0.1291], ["C", 0.1667, 0.1667, 0.1291], ["C", 0.3333, 0.5, 0.1291], ["C", 0.5, 0.8333, 0.1291], ["C", 0.5, 0.3333, 0.1291], ["C", 0.6667, 0.6667, 0.1291], ["C", 0.8333, 0.0, 0.1291], ["C", 0.6667, 0.1667, 0.1291], ["C", 0.8333, 0.5, 0.1291], ["C", 0.0, 0.8333, 0.1291], ["C", 0.0, 0.3333, 0.1291], ["Si", 0.1667, 0.6667, 0.1721], ["Si", 0.3333, 0.0, 0.1721], ["Si", 0.1667, 0.1667, 0.1721], ["Si", 0.3333, 0.5, 0.1721], ["Si", 0.5, 0.8333, 0.1721], ["Si", 0.5, 0.3333, 0.1721], ["Si", 0.6667, 0.6667, 0.1721], ["Si", 0.8333, 0.0, 0.1721], ["Si", 0.6667, 0.1667, 0.1721], ["Si", 0.8333, 0.5, 0.1721], ["Si", 0.0, 0.8333, 0.1721], ["Si", 0.0, 0.3333, 0.1721], ["C", 1.0, 0.5, 0.1863], ["C", 0.1667, 0.8333, 0.1863], ["C", 0.0, 0.0, 0.1863], ["C", 0.1667, 0.3333, 0.1863], ["C", 0.3333, 0.6667, 0.1863], ["C", 0.3333, 0.1667, 0.1863], ["C", 0.5, 0.5, 0.1863], ["C", 0.6667, 0.8333, 0.1863], ["C", 0.5, 1.0, 0.1863], ["C", 0.6667, 0.3333, 0.1863], ["C", 0.8333, 0.6667, 0.1863], ["C", 0.8333, 0.1667, 0.1863], ["Si", 1.0, 0.5, 0.2295], ["Si", 0.1667, 0.8333, 0.2295], ["Si", 0.0, 0.0, 0.2295], ["Si", 0.1667, 0.3333, 0.2295], ["Si", 0.3333, 0.6667, 0.2295], ["Si", 0.3333, 0.1667, 0.2295], ["Si", 0.5, 0.5, 0.2295], ["Si", 0.6667, 0.8333, 0.2295], ["Si", 0.5, 1.0, 0.2295], ["Si", 0.6667, 0.3333, 0.2295], ["Si", 0.8333, 0.6667, 0.2295], ["Si", 0.8333, 0.1667, 0.2295], ["C", 0.1667, 0.6667, 0.2438], ["C", 0.3333, 0.0, 0.2438], ["C", 0.1667, 0.1667, 0.2438], ["C", 0.3333, 0.5, 0.2438], ["C", 0.5, 0.8333, 0.2438], ["C", 0.5, 0.3333, 0.2438], ["C", 0.6667, 0.6667, 0.2438], ["C", 0.8333, 0.0, 0.2438], ["C", 0.6667, 0.1667, 0.2438], ["C", 0.8333, 0.5, 0.2438], ["C", 0.0, 0.8333, 0.2438], ["C", 0.0, 0.3333, 0.2438], ["H", 0.1667, 0.6667, 0.2682], ["H", 0.3333, 0.0, 0.2682], ["H", 0.1667, 0.1667, 0.2682], ["H", 0.3333, 0.5, 0.2682], ["H", 0.5, 0.8333, 0.2682], ["H", 0.5, 0.3333, 0.2682], ["H", 0.6667, 0.6667, 0.2682], ["H", 0.8333, 0.0, 0.2682], ["H", 0.6667, 0.1667, 0.2682], ["H", 0.8333, 0.5, 0.2682], ["H", 0.0, 0.8333, 0.2682], ["H", 0.0, 0.3333, 0.2682], ["Hf", 0.817, 0.2351, 0.8067], ["O", 0.8367, 0.6701, 0.6627], ["O", 0.699, 0.6216, 0.8357], ["Hf", 0.7191, 0.3085, 0.8675], ["O", 0.8917, 0.8891, 0.8693], ["Hf", 0.6963, 0.7013, 0.6956], ["O", 0.5005, 0.5065, 0.9607], ["O", 0.1779, 0.8466, 0.9627], ["N", 0.6338, 0.1209, 0.8372], ["Hf", 0.1251, 0.1452, 0.6915], ["O", 0.8197, 0.6597, 0.9616], ["O", 0.0528, 0.7935, 0.8343], ["O", 0.8818, 0.7369, 0.7214], ["O", 0.9064, 0.2907, 0.8564], ["O", 0.9947, 0.1775, 0.7159], ["N", 0.1263, 0.2093, 0.8573], ["O", 0.7443, 0.8099, 0.7782], ["O", 0.1292, 0.0766, 0.7853], ["O", 0.377, 0.8724, 0.8347], ["O", 0.0366, 0.7979, 0.7777], ["O", 0.6541, 0.4827, 0.7169], ["Hf", 0.3294, 0.9709, 0.6962], ["O", 0.6519, 0.3253, 0.6615], ["O", 0.3252, 0.681, 0.9619], ["Hf", 0.5712, 0.8021, 0.7487], ["N", 0.1883, 0.342, 0.9595], ["O", 0.5268, 0.3107, 0.8492], ["O", 0.9937, 0.5039, 0.6632], ["O", 0.4623, 0.329, 0.9165], ["O", 0.828, 0.1612, 0.6619], ["Hf", 0.5096, 0.3278, 0.6909], ["Hf", 0.5102, 0.1729, 0.9373], ["Hf", 0.0885, 0.9101, 0.8732], ["N", 0.8112, 0.428, 0.825], ["Hf", 0.1957, 0.4756, 0.7652], ["O", 0.32, 0.1384, 0.9622], ["Hf", 0.6661, 0.9935, 0.69], ["O", 0.6572, 0.0035, 0.7801], ["O", 0.1165, 0.5169, 0.9085], ["Al", 0.6994, 0.7354, 0.8649], ["N", 0.159, 0.4795, 0.7206], ["Al", 0.8665, 0.754, 0.7625], ["N", 0.0281, 0.3341, 0.7934], ["Al", 0.3508, 0.3981, 0.9352], ["O", 0.336, 0.6581, 0.6624], ["O", 0.2807, 0.345, 0.7734], ["Al", 0.7162, 0.9112, 0.808], ["O", 0.7406, 0.1754, 0.7156], ["Hf", 0.3114, 0.1817, 0.7551], ["N", 0.3285, 0.9888, 0.7795], ["Hf", 0.2094, 0.7115, 0.9286], ["O", 0.4982, 0.0129, 0.9629], ["Hf", 0.1346, 0.2384, 0.8105], ["O", 0.875, 0.0689, 0.8211], ["N", 0.153, 0.3313, 0.6655], ["O", 0.5628, 0.1382, 0.895], ["O", 0.4909, 0.9911, 0.6629], ["Al", 0.7659, 0.4524, 0.7434], ["Hf", 0.2552, 0.7938, 0.7594], ["Hf", 0.1392, 0.4131, 0.8709], ["Hf", 0.4389, 0.0922, 0.8208], ["O", 0.8443, 0.1825, 0.9626], ["O", 0.3301, 0.1513, 0.6632], ["Al", 0.1555, 0.9854, 0.9424], ["Hf", 0.6442, 0.4553, 0.8116], ["O", 0.6636, 0.8263, 0.6606], ["O", 0.3249, 0.3181, 0.7116], ["O", 0.9962, 0.2363, 0.9037], ["O", 0.7136, 0.9822, 0.8914], ["O", 0.7426, 0.3033, 0.7676], ["Hf", 0.9619, 0.33, 0.698], ["O", 0.5008, 0.626, 0.7197], ["N", 0.6583, 0.3382, 0.9597], ["O", 0.1019, 0.6034, 0.7775], ["O", 0.6571, 0.6456, 0.8996], ["N", 0.5918, 0.8031, 0.8407], ["O", 0.0165, 0.9933, 0.9613], ["O", 0.1613, 0.8311, 0.6625], ["Hf", 0.5348, 0.9468, 0.8723], ["O", 0.3706, 0.8181, 0.9005], ["Hf", 0.0148, 0.3419, 0.9412], ["O", 0.1783, 0.7795, 0.7173], ["Hf", 0.8993, 0.0928, 0.8701], ["O", 0.5058, 0.5032, 0.6635], ["N", 0.3768, 0.6914, 0.7777], ["Hf", 0.9929, 0.6667, 0.6927], ["O", 0.4825, 0.266, 0.7877], ["O", 0.1514, 0.5878, 0.8438], ["N", 0.2567, 0.0597, 0.8426], ["O", 0.9991, 0.996, 0.6613], ["Al", 0.1456, 0.9385, 0.8045], ["Hf", 0.0117, 0.6029, 0.8172], ["O", 0.3025, 0.4133, 0.8966], ["Hf", 0.3765, 0.6853, 0.8249], ["N", 0.4664, 0.1685, 0.722], ["Hf", 0.3282, 0.2462, 0.875], ["O", 0.0914, 0.8012, 0.9089], ["O", 0.1892, 0.0315, 0.7191], ["N", 0.7289, 0.8829, 0.7167], ["O", 0.2938, 0.4628, 0.8322], ["N", 0.4733, 0.9098, 0.7251], ["O", 0.017, 0.5171, 0.9628], ["Hf", 0.6869, 0.5252, 0.9294], ["O", 0.7786, 0.4498, 0.9007], ["Hf", 0.5867, 0.1124, 0.7486], ["Hf", 0.3159, 0.5047, 0.6922], ["O", 0.214, 0.0769, 0.9057], ["O", 0.7669, 0.5656, 0.773], ["O", 0.9066, 0.4829, 0.7183]]}, "definitions": "The barrier for holes is the channel's valence edge less the insulator's, and that for electrons is the insulator's conduction edge less the channel's. By our own rule, the glass's valence edge passes over one filled level for every 20 anions, which in oxides usually puts it 0.2 to 0.7 eV under the highest, and with nitrogen can put it further. Its conduction edge passes over up to as many empty levels that are spread over fewer than ten atoms.", "run_times": ["r²SCAN and HSE06 on the channel's crystal (8 atoms): 8 s on 16 vCPUs (Intel Xeon).", "melt, quench and vibrations of the glass with PET-MAD, 6 runs (109 atoms): 2,021 to 3,197 s each on 4 vCPUs (AMD EPYC).", "r²SCAN relaxation of the glass in the DFT code, 6 runs (109 atoms): 165 to 440 s each on 16 vCPUs (AMD EPYC).", "levels of the glass in the DFT code, once with HSE06 and twice with dielectric-dependent PBE0, 6 runs (109 atoms): 573 to 859 s each on 16 vCPUs (AMD EPYC, Intel Xeon).", "melt and quench of the insulator on the channel with PET-MAD, 10 runs (277 atoms): 1,428 to 2,569 s each on 16 vCPUs (AMD EPYC).", "r²SCAN relaxation of the stack in the DFT code, 10 runs (373 atoms): 226 to 657 s each on 16 vCPUs (AMD EPYC, Intel Xeon)."]}